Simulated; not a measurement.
{"material": "amorphous SiO₂/largely crystalline HfO₂ with an oxide layer of 75% Zr and 25% Y", "family": "dipole layers between amorphous silica and largely crystalline hafnia", "design": {"dopant": "Y", "codopant": "Zr", "share": 75}, "added_cations_1e14_per_cm2": {"Y": 1.81, "Zr": 5.44}, "method": "Learned potentials made this structure. NEP89 quenched the two films, and PET-MAD relaxed them, and then, with every mass set to 25 u, melted the middle of the stack at 5000 K, held it at 3200 K for 4.5 ps, cooled it to 1400 K in 9 ps and then to 100 K, and relaxed it. r²SCAN at 500 eV (PAW, Γ point, dipole correction) then relaxed it for up to 12 steps, towards 0.12 eV/Å. Atoms tagged 0 stayed where the potentials put them, and those tagged 2 moved as one body. The undoped stacks' and crystalline oxides' values were calculated beforehand in the DFT code, with the same PAW files. A threshold shift is the vacuum step of a blank, which is the same stack with a layer of HfO₂, less this stack's.", "check_against_measurements": "This method missed its check: for six elements, differences between mean shifts were 0.32 V off, where 0.25 was allowed and predicting no change gives 0.44. That supports a large change's direction, and not its size. The other quantities are unchecked. Measured with Y alone, in other stacks: −0.14 V for 0.1 nm of its oxide, and −0.22 V for 0.7 nm (Zheng et al., IEEE Transactions on Electron Devices, 2022). No measured shift was compared for Zr.", "limits": "There is no silicon channel, gate metal or fixed charge, and the layer was put at the interface by hand. The potentials have no explicit long-range electrostatics. PET-MAD's energies favour large dipoles more than r²SCAN's do, so it probably exaggerates differences between layers. The slab's free faces can set its gap. The melt's height is fixed by an assumed volume for each oxide, which the added thickness mostly repeats.", "note": "This is one small glass. Its step scatters from glass to glass by 0.6 to 1.2 V, depending on the layer, so only the mean of many is a prediction. A state's shares are as the DFT code divides it among the atoms, and another division would give other shares.", "zero_of_the_shifts": "The blank only adds HfO₂ to HfO₂, which should shift nothing, yet its vacuum step lies 0.26 ± 0.05 V from that of the stack with no layer, for an unknown cause. So the zero of these shifts is unsure by about that much, and those from the blank were mostly more negative than the measured ones. This layer's mean shift is negative from the blank and positive from the stack with no layer, so the calculation doesn't show which way it moves a threshold.", "threshold_shift_of_all_cells_V": {"mean": -0.12, "standard_error": 0.061, "cells": 127, "mean_from_the_stack_with_no_layer": 0.141}, "r2SCAN": {"vacuum_step_hafnia_less_silica_eV": -1.378, "slab_gap_eV": 4.157, "highest_filled_state_shares": {"O": 0.96, "Si": 0.0, "Hf": 0.04, "Zr": 0.0, "Y": 0.0}, "lowest_empty_state_shares": {"O": 0.44, "Si": 0.0, "Hf": 0.55, "Zr": 0.0, "Y": 0.0}, "threshold_shift_V": 0.013, "largest_force_left_eV_per_angstrom": 0.118, "dopants": {"Y": {"effective_coordination_number": 5.79, "oxygen_bond_angstrom": 2.282, "share_of_its_oxygens_on_Si": 0.36, "share_of_its_oxygens_on_Hf": 0.73}, "Zr": {"effective_coordination_number": 4.78, "oxygen_bond_angstrom": 2.042, "share_of_its_oxygens_on_Si": 0.43, "share_of_its_oxygens_on_Hf": 0.43}}, "Si_O_Si_bridges": 38, "oxygens_on_one_Si": 19, "O_O_bonds": 0}, "structure_from_the_learned_potentials": {"cell_angstrom": [10.5, 10.5, 29.0], "elements": "O O O O O Si Si O Si Si Si Si O O O O O O Si O O O Si O Si Si O Si Si O O O O O O Si O O O O Si O O O O Si Si Si O O O Si Si Si O O O O O O O Si O O O Si O O Si Si O O Hf O O O Hf Hf O O O O Hf O O Hf O O Hf O Hf O O O Hf O O O O O Hf Hf O O O O O O O Hf O O O O O O O Hf Hf Hf Hf O O O O O Hf O O Hf Hf O O Hf Hf O O Hf Hf O Hf Hf O O O Zr O Y Zr O O O Zr O O O O O Zr O O Zr O O Y O Zr", "tags": "00011101110100101100001110110011101000110001010010101100001001111000111112211211212111211122221112222112222221121112112221112222221211211211122111111111111111111111111", "positions_angstrom": [[0.65, 7.372, 8.488], [7.923, 1.244, 8.717], [8.606, 9.774, 5.704], [9.454, 4.414, 12.61], [2.911, 0.518, 10.768], [7.622, 7.043, 9.893], [7.054, 9.508, 6.147], [0.737, 7.395, 11.908], [7.942, 2.848, 9.052], [0.424, 8.196, 13.276], [3.577, 5.791, 7.079], [10.124, 9.125, 17.596], [9.646, 9.429, 8.012], [1.666, 3.479, 5.152], [8.926, 8.011, 9.988], [0.365, 2.667, 7.25], [2.1, 4.725, 10.848], [10.049, 10.42, 16.547], [6.63, 6.561, 6.882], [2.725, 1.775, 6.774], [2.504, 6.864, 6.48], [7.392, 6.573, 8.327], [0.467, 0.847, 12.908], [0.323, 0.84, 11.287], [5.706, 3.586, 10.97], [6.426, 0.661, 8.454], [5.283, 0.59, 9.626], [8.405, 4.34, 11.425], [10.016, 9.482, 6.444], [9.395, 3.806, 5.379], [8.892, 3.249, 10.3], [8.1, 5.703, 10.667], [3.87, 9.373, 12.976], [0.58, 0.2, 6.26], [7.398, 1.123, 15.301], [1.262, 1.297, 7.263], [8.175, 3.65, 7.692], [7.003, 2.709, 5.453], [4.692, 4.778, 10.527], [3.415, 2.806, 9.424], [0.353, 3.848, 6.103], [1.536, 0.612, 8.692], [5.041, 6.431, 7.171], [4.842, 2.306, 11.49], [3.737, 4.37, 6.333], [2.877, 9.831, 14.129], [5.783, 1.675, 5.762], [3.136, 2.977, 5.768], [6.447, 3.211, 9.58], [4.432, 2.27, 5.035], [1.527, 1.926, 13.269], [7.929, 3.869, 6.106], [3.251, 4.429, 9.77], [1.396, 0.206, 10.238], [6.676, 9.743, 7.72], [6.801, 7.912, 5.977], [5.627, 1.62, 7.397], [6.175, 0.134, 5.32], [2.787, 8.793, 15.372], [0.434, 5.36, 6.72], [0.163, 8.031, 6.027], [10.243, 8.493, 9.203], [0.837, 9.209, 10.151], [6.362, 7.674, 10.693], [10.218, 6.483, 20.182], [0.928, 6.899, 6.933], [2.892, 5.455, 8.51], [7.207, 5.324, 5.995], [4.082, 1.524, 10.261], [4.599, 3.56, 17.716], [6.477, 5.11, 15.347], [0.234, 7.9, 16.772], [6.91, 9.598, 17.663], [1.485, 0.147, 21.952], [10.229, 8.252, 23.962], [0.739, 9.433, 18.752], [4.819, 5.66, 14.267], [3.232, 1.563, 22.436], [7.982, 1.025, 17.963], [6.102, 7.271, 14.044], [6.734, 0.194, 23.907], [1.175, 7.171, 14.281], [10.23, 6.812, 22.439], [1.373, 5.487, 17.642], [3.438, 9.622, 19.439], [1.97, 7.026, 16.262], [4.981, 7.926, 22.148], [6.03, 9.295, 19.537], [1.525, 0.369, 19.846], [5.942, 7.776, 17.45], [4.982, 9.4, 23.537], [8.493, 5.398, 21.953], [3.232, 0.194, 23.908], [8.478, 7.924, 22.151], [4.946, 0.598, 19.725], [7.597, 8.86, 15.792], [6.485, 6.464, 20.201], [6.728, 8.252, 23.965], [4.981, 2.678, 22.145], [6.733, 5.443, 23.908], [4.982, 4.149, 23.536], [8.341, 5.965, 19.559], [0.544, 3.038, 15.831], [10.234, 5.443, 23.912], [3.232, 5.444, 23.91], [3.232, 8.254, 23.963], [8.493, 0.146, 21.953], [1.484, 5.396, 21.953], [10.234, 0.192, 23.91], [7.472, 6.772, 15.983], [10.258, 1.411, 20.28], [8.482, 2.675, 22.15], [3.328, 6.654, 20.262], [8.69, 8.833, 18.305], [3.196, 1.411, 20.421], [1.481, 7.925, 22.152], [6.897, 3.902, 12.063], [1.564, 5.823, 19.659], [3.23, 6.814, 22.437], [6.729, 6.814, 22.439], [1.482, 9.399, 23.538], [3.908, 6.522, 12.646], [3.184, 3.337, 16.975], [9.115, 6.126, 15.087], [4.986, 0.151, 21.952], [10.234, 3.002, 23.96], [8.482, 9.398, 23.538], [6.73, 3.004, 23.961], [1.484, 2.675, 22.148], [1.484, 4.148, 23.537], [8.502, 2.105, 19.539], [3.234, 3.003, 23.962], [1.633, 3.915, 19.664], [5.595, 4.456, 20.13], [6.731, 1.565, 22.437], [8.166, 6.012, 17.688], [9.685, 2.937, 18.037], [8.485, 4.148, 23.537], [4.623, 7.838, 19.052], [4.844, 2.79, 19.151], [1.256, 3.288, 17.822], [10.233, 1.562, 22.436], [4.983, 5.399, 21.951], [1.793, 1.327, 18.069], [3.163, 0.685, 14.984], [5.494, 8.282, 12.434], [1.507, 4.615, 13.815], [2.671, 2.9, 14.714], [1.988, 5.933, 12.412], [8.515, 3.351, 15.173], [9.6, 0.884, 13.755], [7.548, 4.053, 19.722], [6.508, 3.03, 14.991], [4.86, 5.069, 18.378], [3.413, 5.8, 15.518], [6.731, 1.506, 20.359], [5.107, 0.268, 17.658], [3.145, 7.824, 17.688], [9.225, 1.737, 16.336], [9.42, 8.626, 13.481], [5.744, 2.983, 16.75], [10.028, 4.532, 14.508], [1.268, 9.776, 13.374], [6.696, 9.799, 12.822], [3.07, 10.138, 17.119], [4.748, 3.616, 14.049], [8.081, 9.967, 14.151]]}, "structure_after_r2SCAN": {"cell_angstrom": [10.5, 10.5, 29.0], "elements": "O O O O O Si Si O Si Si Si Si O O O O O O Si O O O Si O Si Si O Si Si O O O O O O Si O O O O Si O O O O Si Si Si O O O Si Si Si O O O O O O O Si O O O Si O O Si Si O O Hf O O O Hf Hf O O O O Hf O O Hf O O Hf O Hf O O O Hf O O O O O Hf Hf O O O O O O O Hf O O O O O O O Hf Hf Hf Hf O O O O O Hf O O Hf Hf O O Hf Hf O O Hf Hf O Hf Hf O O O Zr O Y Zr O O O Zr O O O O O Zr O O Zr O O Y O Zr", "tags": "00011101110100101100001110110011101000110001010010101100001001111000111112211211212111211122221112222112222221121112112221112222221211211211122111111111111111111111111", "positions_angstrom": [[0.65, 7.372, 8.488], [7.923, 1.244, 8.717], [8.606, 9.774, 5.704], [9.539, 4.443, 12.592], [2.963, 0.502, 10.743], [7.666, 7.035, 9.882], [7.054, 9.508, 6.147], [1.098, 7.61, 11.934], [7.967, 2.845, 9.052], [0.765, 8.377, 13.317], [3.577, 5.791, 7.079], [10.479, 9.271, 17.606], [9.646, 9.429, 8.012], [1.666, 3.479, 5.152], [8.972, 7.988, 9.998], [0.365, 2.667, 7.25], [2.204, 4.835, 10.896], [10.389, 10.558, 16.562], [6.63, 6.561, 6.882], [2.725, 1.775, 6.774], [2.504, 6.864, 6.48], [7.392, 6.573, 8.327], [0.78, 1.001, 12.958], [0.455, 0.9, 11.367], [5.764, 3.595, 10.988], [6.426, 0.661, 8.454], [5.31, 0.608, 9.643], [8.487, 4.339, 11.408], [10.016, 9.482, 6.444], [9.395, 3.806, 5.379], [8.951, 3.245, 10.276], [8.133, 5.694, 10.653], [4.187, 9.599, 12.983], [0.58, 0.2, 6.26], [7.702, 1.275, 15.268], [1.262, 1.297, 7.263], [8.175, 3.65, 7.692], [7.003, 2.709, 5.453], [4.761, 4.792, 10.524], [3.428, 2.831, 9.46], [0.353, 3.848, 6.103], [1.536, 0.612, 8.692], [5.041, 6.431, 7.171], [4.881, 2.326, 11.509], [3.737, 4.37, 6.333], [3.2, 10.02, 14.154], [5.783, 1.675, 5.762], [3.136, 2.977, 5.768], [6.482, 3.205, 9.594], [4.432, 2.27, 5.035], [1.888, 2.076, 13.18], [7.929, 3.869, 6.106], [3.297, 4.463, 9.79], [1.432, 0.232, 10.244], [6.676, 9.743, 7.72], [6.801, 7.912, 5.977], [5.627, 1.62, 7.397], [6.175, 0.134, 5.32], [3.149, 8.959, 15.376], [0.434, 5.36, 6.72], [0.163, 8.031, 6.027], [10.255, 8.504, 9.198], [0.8, 9.269, 10.146], [6.445, 7.722, 10.682], [10.573, 6.63, 20.164], [0.928, 6.899, 6.933], [2.892, 5.455, 8.51], [7.207, 5.324, 5.995], [4.114, 1.547, 10.28], [4.935, 3.728, 17.708], [6.805, 5.272, 15.31], [0.574, 8.038, 16.782], [7.265, 9.752, 17.655], [1.846, 0.305, 21.935], [10.591, 8.41, 23.945], [1.102, 9.588, 18.752], [5.131, 5.811, 14.264], [3.594, 1.722, 22.418], [8.335, 1.177, 17.94], [6.384, 7.449, 14.056], [7.095, 0.352, 23.89], [1.522, 7.346, 14.299], [10.592, 6.97, 22.422], [1.739, 5.645, 17.648], [3.789, 9.792, 19.425], [2.315, 7.183, 16.27], [5.342, 8.085, 22.131], [6.386, 9.458, 19.52], [1.875, 0.542, 19.833], [6.306, 7.915, 17.445], [5.343, 9.558, 23.52], [8.854, 5.557, 21.936], [3.593, 0.353, 23.891], [8.84, 8.083, 22.134], [5.3, 0.767, 19.711], [7.919, 9.017, 15.772], [6.837, 6.618, 20.177], [7.089, 8.411, 23.948], [5.343, 2.836, 22.128], [7.094, 5.601, 23.89], [5.343, 4.308, 23.519], [8.696, 6.147, 19.522], [0.864, 3.204, 15.801], [10.596, 5.602, 23.895], [3.593, 5.603, 23.893], [3.594, 8.413, 23.946], [8.854, 0.305, 21.936], [1.845, 5.555, 21.936], [10.595, 0.351, 23.893], [7.799, 6.924, 15.959], [10.608, 1.575, 20.269], [8.844, 2.834, 22.133], [3.692, 6.795, 20.246], [9.039, 8.974, 18.307], [3.55, 1.579, 20.407], [1.842, 8.083, 22.135], [6.99, 3.885, 12.056], [1.916, 5.962, 19.667], [3.592, 6.973, 22.42], [7.091, 6.972, 22.422], [1.844, 9.558, 23.521], [4.208, 6.664, 12.652], [3.526, 3.494, 16.966], [9.423, 6.288, 15.008], [5.348, 0.309, 21.935], [10.595, 3.161, 23.943], [8.844, 9.557, 23.52], [7.092, 3.162, 23.944], [1.846, 2.834, 22.131], [1.846, 4.307, 23.52], [8.856, 2.265, 19.512], [3.596, 3.161, 23.945], [1.904, 4.056, 19.653], [5.967, 4.617, 20.119], [7.092, 1.724, 22.42], [8.53, 6.165, 17.65], [10.032, 3.081, 18.019], [8.847, 4.307, 23.52], [4.978, 7.994, 19.037], [5.182, 2.961, 19.141], [1.587, 3.461, 17.796], [10.595, 1.72, 22.419], [5.344, 5.558, 21.934], [2.131, 1.502, 18.064], [3.451, 0.875, 15.013], [5.764, 8.446, 12.445], [1.744, 4.772, 13.787], [2.954, 3.076, 14.686], [2.287, 6.104, 12.419], [8.808, 3.516, 15.247], [9.972, 1.085, 13.898], [7.916, 4.227, 19.686], [6.813, 3.177, 14.987], [5.208, 5.232, 18.372], [3.706, 5.912, 15.495], [7.082, 1.684, 20.338], [5.462, 0.425, 17.646], [3.51, 7.988, 17.667], [9.573, 1.879, 16.315], [9.766, 8.823, 13.496], [6.098, 3.157, 16.761], [10.271, 4.657, 14.441], [1.596, 9.953, 13.42], [7.051, 9.904, 12.788], [3.41, 10.309, 17.127], [5.037, 3.772, 14.058], [8.398, 10.138, 14.15]]}, "run_times": ["melt and quench of 2 cells with the learned potential PET-MAD, 64 runs (167 atoms): 2,131 to 6,857 s each on 4 vCPUs (AMD EPYC, Intel Xeon).", "r²SCAN relaxation, 127 runs (167 atoms): 118 to 1,053 s each on 16 vCPUs (AMD EPYC, Intel Xeon).", "HSE06 single point, 4 runs (167 atoms): 379 to 1,100 s each on 16 vCPUs (AMD EPYC)."]}